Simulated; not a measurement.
{"formula": "Bi3In5S12", "space_group": "C2/m", "property": "point defect", "of": {"defect": "Bi vacancy", "site": ["Bi", "4i", 0.447, 0, 0.2902]}, "method": {"name": "HSE06 supercell at one k-point, with the atoms held where r²SCAN left them after a search in PBEsol, and corrected for its size", "program": "VASP 6.6.1, with our DFT code for the band gap and the permittivities, and pydefect 0.10.1 for the correction"}, "notes": ["At a charge of −1 or above, the vacancy's holes can bond the anions around it in many ways. So further starting structures brought those anions together, or moved one towards the empty site. The most promising new structures, if any, were also relaxed in r²SCAN, and count where it finds them clearly lower. A still lower one isn't ruled out.", "Only the nearest neighbours are listed, so longer bonds may be left out.", "The remaining notes are on the crystal's structure and ground state.", "With spin–orbit coupling a gap in r²SCAN is usually too narrow, so it needn't be nearer the real one than the gap without."], "caution": "Some of these results are doubtful; see the notes after them.", "values": {"host_band_gap_eV": 2.09, "stable_charges": [1, -3], "further_charges_may_be_stable": true, "transition_levels": [{"charges": "+1/-3", "above_valence_band_eV": 0.98, "below_conduction_band_eV": 1.1}]}, "structure": {"cell": {"a": 33.423, "b": 3.892, "c": 14.464, "beta": 90.36}, "sites": [["Bi", "4i", 0.1344, 0, 0.4855], ["Bi", "4i", 0.3228, 0, 0.7699], ["Bi", "4i", 0.447, 0, 0.2902], ["In", "2a", 0, 0, 0], ["In", "2c", 0, 0, 0.5], ["In", "4i", 0.0698, 0, 0.22], ["In", "4i", 0.2179, 0, 0.9161], ["In", "4i", 0.3264, 0, 0.2799], ["In", "4i", 0.4022, 0, 0.0059], ["S", "4i", 0.0057, 0, 0.3187], ["S", "4i", 0.0621, 0, 0.9013], ["S", "4i", 0.1144, 0, 0.6816], ["S", "4i", 0.1251, 0, 0.1028], ["S", "4i", 0.193, 0, 0.3482], ["S", "4i", 0.2217, 0, 0.7372], ["S", "4i", 0.2277, 0, 0.0902], ["S", "4i", 0.3185, 0, 0.4591], ["S", "4i", 0.3376, 0, 0.1016], ["S", "4i", 0.397, 0, 0.6897], ["S", "4i", 0.4472, 0, 0.4729], ["S", "4i", 0.4661, 0, 0.8947]], "relaxed_in": "r²SCAN", "starting_structure": "a calculated one from the Materials Project"}, "ground_state": {"method": "r²SCAN", "program": "our DFT code", "energy_above_hull_meV_per_atom": 10, "magnetic_order": "none"}, "notes_on_the_results": {"notes": ["Charges from +1 to −3 were calculated, in a supercell of 120 atoms whose images lie 11.7 Å apart. There, at one mean-value k-point, away from Γ, VASP relaxed 32 defect structures with PBEsol, and then, with r²SCAN, the best at each charge that the defect held. A relaxation stops, often at its first step in the second functional, once it is predicted to gain under 4 meV more in the first or 8 meV in the second, and that gain is counted. One that runs out of steps may have up to 50 meV left. The size correction (after Kumagai and Oba) uses a static permittivity of 28 to 62 by axis. Of three sites it is on the one that is lowest at a charge of −3, by 1.02 and 1.03 eV in PBEsol. Its other charges were started only there, and on another site its levels may differ.", "VASP then ran HSE06 on six of the defect's structures and on the perfect cell, with the atoms held. Those are the states that were stable in r²SCAN or might become so, and the hybrid hasn't tested any other charge. The valence-band top is the perfect cell's highest level, moved by r²SCAN's step from its k-point to the true top, and the gap of 2.1 eV is HSE06's by our DFT code. These values leave out spin–orbit coupling, which narrows the ground state's gap by 0.12 eV.", "As the Fermi level rises through the gap, the defect's charge goes from +1 to −3. (+1/−3) lies 0.98 eV above the valence-band top and 1.10 eV below the conduction-band bottom. It takes more than one electron at once (negative U), and there the charge 0 lies 0.42 eV higher, −1 lies 0.02 eV higher and −2 lies 0.53 eV higher.", "Counting from the valence-band top, the study from r²SCAN's energies, in the same gap, has (+1/−3) at 0.93 eV.", "At a charge of −3, its 5 nearest S (at first 2.64 to 2.86 Å away) move by up to 0.1 Å outwards and 0.1 Å inwards. At a charge of +1, one S atom nearby moves 2.3 Å, into the empty site, and then has 2 S at 2.06 Å.", "The study in r²SCAN has these doubts, which the hybrid hasn't tested. With the Fermi level at the valence-band top, S on Bi's site and a distant vacancy of S together cost 2.0 eV less, so there this vacancy may turn into such a pair.", "The remaining notes are on the crystal's structure and ground state.", "The ground state's band edges weren't searched for again with spin–orbit coupling, so its gap with that may be too wide.", "Spin–orbit coupling narrows the gap in r²SCAN little, if at all. In our tests on such compounds of Pb, Bi or Po, that gap was typically 20 to 30% narrower than HSE06's, which may itself be too wide."], "on_the_method": {"known_error": "This sort of defect wasn't checked systematically, but donors' levels deeper than 0.1 eV were 0.3 eV from measured ones on average, and anion vacancies' 0.5 eV."}}, "run_times": {"this_property": ["Our DFT code, r²SCAN single point (40 atoms, 20 k-points): 7 s on 16 vCPUs (AMD EPYC).", "Our DFT code, HSE06 single point with band energies (40 atoms, 10 k-points, bands at 4 k-points): 4.7 min on 32 vCPUs (AMD EPYC).", "Our DFT code, r²SCAN single point with band energies (40 atoms, 40 k-points, bands at 4 k-points): 12 s on 16 vCPUs (AMD EPYC).", "Our DFT code, r²SCAN DFPT Γ-point phonons, permittivity and Born charges with their ground state (40 atoms, 40 k-points, further k-points of its own for the field's response): 10 min on 16 vCPUs (AMD EPYC).", "Our DFT code, r²SCAN DFPT Γ-point phonons with their ground state (40 atoms, 96 k-points): 39 min on 16 vCPUs (AMD EPYC).", "pydefect, finite-size charge corrections, 45 runs: 2 to 9 s each on 4 vCPUs, summing to 2.4 min.", "Its runs, timed or not, include those on the perfect crystal, and the semilocal search for the defect's structures."]}}